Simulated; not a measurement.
{"formula": "Cu3NbTe4", "space_group": "P-43m", "property": "relaxed structure and formation energy", "method": {"name": "r²SCAN+rVV10", "program": "dft", "known_error": "On compounds with a large volume per atom in our tests, it missed measured formation enthalpies by 0.06 eV per atom and volumes by 1.7% on average. Its competing phases and elements may have used any of our builds. Put on one zero, their energies agreed within 0.13 meV per atom in nine of ten, but about one magnetic run in fifty ended in another state."}, "notes": ["A learned potential took the relaxation's first steps, and DFT finished it. No distortion of lower symmetry was looked for, except any that an order of spins or orbitals brings, so the crystal may be unstable against one.", "The values with spin–orbit coupling rest on a further run, with no atom moved. All the others leave it out.", "The hull is built from a list of measured and predicted phases of these elements, in the same method. Most of those were relaxed by a learned potential and then loosely by DFT, which in a few left the potential's cell as it was.", "In our tests the cohesive energies of 22 transition metals missed by 0.4 eV per atom on average, and a compound carries its elements' errors in proportion.", "The formation energy is relative to fcc Cu, bcc Nb and trigonal Te.", "Our list of phases has no other structure of this formula, so none was compared.", "r²SCAN+rVV10 puts Cu's and Ag's filled d levels too high, so such a compound's gap is typically 0.6 to 1.1 eV too narrow, and can close."], "structure": {"cell": {"a": 5.906}, "sites": [["Cu", "3c", 0, 0.5, 0.5], ["Nb", "1b", 0.5, 0.5, 0.5], ["Te", "4e", 0.2408, 0.2408, 0.2408]], "relaxed_in": "r²SCAN+rVV10", "before_relaxation": {"source": "a calculated one from the Materials Project", "space_group": "P-43m", "cell": {"a": 5.972}, "sites": [["Cu", "3c", 0, 0.5, 0.5], ["Nb", "1b", 0.5, 0.5, 0.5], ["Te", "4e", 0.2435, 0.2435, 0.2435]]}}, "values": {"formation_energy_eV_per_atom": -0.328, "energy_above_hull_meV_per_atom": 0, "cohesive_energy_eV_per_atom": 3.98, "band_gap_eV": 1.07, "gap_is_direct": false, "least_direct_gap_eV": 1.55, "density_g_per_cm3": 6.4, "volume_Å3_per_atom": 25.75, "magnetic_order": "none", "formation_energy_with_spin_orbit_eV_per_atom": -0.321, "band_gap_with_spin_orbit_eV": 0.99, "least_direct_gap_with_spin_orbit_eV": 1.54, "dimensions_of_bonding": 3, "is_polar": false, "nearest_neighbours_Å": {"Cu–Te": 2.59, "Nb–Te": 2.65}, "neighbours": {"Cu": "4 Te at 2.59 Å and 2 Nb at 2.95 Å [CuTe₄ tetrahedron]", "Nb": "4 Te at 2.65 Å and 6 Cu at 2.95 Å [NbTe₄ tetrahedron]", "Te": "3 Cu at 2.59 Å and 1 Nb at 2.65 Å"}, "lowest_mixture_of_other_formulas": [{"formula": "Cu7Te4", "space_group": "P-3m1", "share_of_atoms": 0.589, "formation_energy_eV_per_atom": -0.071, "structure_is_from": "OQMD"}, {"formula": "NbTe2", "space_group": "C2/m", "share_of_atoms": 0.321, "formation_energy_eV_per_atom": -0.547, "structure_is_from": "the Materials Project"}, {"formula": "NbTe4", "space_group": "P4/ncc", "share_of_atoms": 0.089, "formation_energy_eV_per_atom": -0.385, "structure_is_from": "the Materials Project"}], "energy_above_that_mixture_meV_per_atom": -77}, "notes_on_the_results": {"notes": ["Through its 4 Te, Cu shares edges with 2 Nb, and corners with 8 Cu (Cu–Te–Cu 107°). Through its 4 Te, Nb shares edges with 6 Cu.", "The relaxed crystal is itself among the listed phases, one from the Materials Project, and the Materials Project or the COD lists a sample in its space group.", "No moments survive from a start with parallel spins.", "The band gap is indirect, from R to X. The least direct gap lies at a point near k = (0.5, 0.5, 0.17). Here k is in the reciprocal axes of the conventional cell."]}, "run_times": {"relaxation_and_ground_state": ["r²SCAN+rVV10 single point, 3 runs (8 atoms): from 4 s (32 k-points) to 13 s (256 k-points) on 4 vCPUs, summing to 25 s.", "r²SCAN+rVV10 relaxation (8 atoms, 54 k-points, 4 steps): 7 s on 4 vCPUs (Intel Xeon 6975P-C).", "r²SCAN+rVV10 single point with band energies, 2 runs (8 atoms, 54 k-points): 9 s (bands at 13 k-points) and 11 s (bands at 19 k-points) on 4 vCPUs (Intel Xeon 6975P-C).", "r²SCAN+rVV10+SOC single point with band energies (8 atoms, 32 k-points, bands at 8 k-points): 22 s on 4 vCPUs (Intel Xeon 6975P-C).", "Together these used 4.9 vCPU-minutes."]}}